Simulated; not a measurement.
{"formula": "Ag2HgSnS4", "space_group": "I-42m", "property": "lattice thermal conductivity", "of": {"temperature_K": 300}, "method": {"name": "the phonons' Boltzmann equation with three-phonon, four-phonon and isotope scattering, and wave-like tunnelling between branches, on forces from r²SCAN+rVV10", "program": "The DFT code, phono3py 4.13 and FourPhonon 1.3, with our own scripts for the force constants", "known_error": "In our tests near 300 K, some in PBEsol, crystals that were too anharmonic for this method or had imaginary modes came out at 0.3 to 4 times the measured value."}, "notes": ["The crystal is taken as perfectly ordered, and any mixing of its elements on one kind of site, as in a solid solution, would usually lower the conductivity, and greatly if their masses differ widely.", "Wavevectors q are in the reciprocal axes of the conventional cell.", "The values leave out spin–orbit coupling.", "The remaining notes are on the crystal's structure and ground state.", "r²SCAN+rVV10 puts Cu's and Ag's filled d levels too high, so such a compound's gap is typically 0.6 to 1.1 eV too narrow, and can close."], "caution": "Some of these results are doubtful; see the notes after them.", "structure": {"cell": {"a": 5.719, "c": 11.889}, "sites": [["Ag", "4d", 0, 0.5, 0.25], ["Hg", "2a", 0, 0, 0], ["Sn", "2b", 0, 0, 0.5], ["S", "8i", 0.2385, 0.2385, 0.3772]], "relaxed_in": "r²SCAN+rVV10", "starting_structure": "a calculated one from the Alexandria database"}, "values": {"conductivity_W_per_m_K": null}, "ground_state": {"method": "r²SCAN+rVV10", "program": "dft", "energy_above_hull_meV_per_atom": 21, "magnetic_order": "none"}, "notes_on_the_results": {"notes": ["The conductivity isn't settled, since at 300 K the calculated widths of its phonons are on average 11.9% of their frequencies, and we trust this perturbation theory only up to 8%. Without four-phonon scattering, whose calculated rates are unsure once they are so high, the mean width would be 6.0%. The fitted force constants give no imaginary phonon.", "The solution itself came to 0.35 W/(m K), as a mean over directions. That and the figures below may be far off, and count as no values. In our tests, crystals that were too anharmonic mostly came out at 0.4 to 0.9 times their measured conductivities, but CuI at 4 times. The force constants were fitted to the forces in 140 randomly displaced supercells, without the long-range forces of Born charges, for which the crystal's gap in r²SCAN+rVV10 is too narrow.", "By direction, the solution came to 0.34 W/(m K) in the plane of a and b, and 0.35 along c.", "The heat capacity is 1.59 MJ/(m³ K). In displacements as large as classical thermal motion's, the cubic forces are 25% of the harmonic ones. The strongest bonds set that figure, which says little of a loosely held atom. Over all the modes, most of which carry little heat, the phonons' widths are on average 11.9% of their frequencies, and would be 6.0% without four-phonon scattering. Four-phonon collisions make 52% of the scattering of those that carry the heat.", "Half of the heat is carried by phonons below 28 cm⁻¹, and nine tenths below 213, in a spectrum that reaches 354 and whose widest gap runs from 121 to 198. Half is carried by free paths of over 1.8 nm, in modes that hold 1.3% of the heat capacity. Half is carried by phonons that are faster than 1.2 km/s, and half by those that live longer than 1.2 ps. These medians follow whichever modes still carry the heat, so more scattering can raise them.", "By frequency, in steps of 50 cm⁻¹ from zero, the shares of the heat are 65, 19, 5, 0, 6 and 1%, with 5% above 300. By branch, counted from the lowest at each wavevector, the first 6 carry 18, 15, 5, 3, 18 and 4%, and the other 18 together 37%.", "These are the 8 modes with the largest shares of the heat on this mesh of 1,210 wavevectors, each with its number of equivalent wavevectors, its frequency, speed and lifetime, and their joint share: branch 5 at q = (0, 0, 1/5), ×2, 20 cm⁻¹, 3.3 km/s, 16 ps, 6.9%; branch 1 at q = (1/11, 0, 1/5), ×8, 9 cm⁻¹, 1.0 km/s, 24 ps, 3.3%; branch 5 at q = (1/11, 0, 1/5), ×8, 28 cm⁻¹, 2.9 km/s, 3.0 ps, 3.3%; branch 2 at q = (1/11, 0, 0), ×4, 10 cm⁻¹, 1.7 km/s, 16 ps, 3.0%; branch 5 at q = (1/11, 1/11, 0), ×4, 28 cm⁻¹, 3.2 km/s, 4.3 ps, 2.7%; branch 1 at q = (1/11, 0, 0), ×4, 9 cm⁻¹, 1.5 km/s, 17 ps, 2.6%; branch 1 at q = (1/11, 1/11, 1/5), ×8, 11 cm⁻¹, 1.2 km/s, 17 ps, 2.5%; branch 2 at q = (1/11, 0, 1/5), ×8, 13 cm⁻¹, 1.5 km/s, 7.3 ps, 2.1%. The modes nearest Γ also stand for the longer waves that the mesh misses, so their shares, and those of the lowest frequencies, depend on the mesh. The four-phonon rates are sampled at random, so the lifetime and share of a mode that is scattered mostly that way can be far off.", "It would be 95% higher without four-phonon scattering, the same with one isotope of each element, and the same by relaxation times, which treat every collision as resisting the flow. Tunnelling between modes gives 48% of it, or 0.17 W/(m K), which is left out of the shares of the heat above. Our own correction for the longest sound waves, which phono3py's mesh samples poorly, gives 7% of the conductivity. In grains of 100 nm, whose walls scatter every phonon, it is 0.33 W/(m K), or 94% as much. Of the heat in those grains, tunnelling aside, half is carried below 31 cm⁻¹ and nine tenths below 217, and the lowest three branches carry 36%. With the bulk crystal's tunnelling, the conductivity within such a grain is 0.33 W/(m K) along a, 0.33 along b and 0.32 along c. Tunnelling isn't calculated again for the mean values without four-phonon scattering, with one isotope of each element and in grains, but is held at 0.17 W/(m K).", "By the fitted force constants, the lowest optical mode at Γ is 18 cm⁻¹, moving the atoms mostly perpendicular to c, with 47% of its kinetic energy on Ag and 42% on Hg; and the lowest mode of the waves that double the cell, at the zone-boundary point q = (0, 0, 1), is 17 cm⁻¹, moving the atoms mostly along c, with 86% of its kinetic energy on Ag and 14% on S. Under 40 cm⁻¹ the fit can be off by tens of cm⁻¹, and can hide a weak instability.", "At 300 K its phonons are strongly damped. Heat then also shifts their frequencies, which is left out, and can change the value by a third or more.", "A separate calculation of its harmonic spectrum, by frozen waves, found no imaginary mode at its own wavevectors."]}, "run_times": {"this_property": ["Drawing of randomly displaced supercells: 2 s on 4 vCPUs (AMD EPYC).", "r²SCAN+rVV10 single point, 144 runs: from 10 s (24 atoms, 40 k-points) to 57 s (40 atoms, 60 k-points) on 16 vCPUs (AMD EPYC), summing to 53 min.", "phono3py and FourPhonon, phonon Boltzmann transport with three-phonon scattering and randomly sampled four-phonon processes, after a fit of force constants to given forces (8 atoms, 1,210 three-phonon q-points): 2.5 min on 16 vCPUs (AMD EPYC).", "Together these used 15 vCPU-hours."]}}